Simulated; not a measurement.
{"formula": "Tl5LaCl8", "space_group": "I-4", "property": "orbital make-up of the electronic states", "method": {"name": "r²SCAN+rVV10, with Löwdin's projections of the states", "program": "our DFT code", "known_error": "In our tests on 61 crystals, our DFT code and VASP agreed within 0.05 eV on a centre and 1 point on a share nine times in ten, but another choice of orbitals often changes a share by 10 to 60% of itself, and typically moves a centre by 0.1 eV, or by 0.3 for an early metal's d and 0.7 for a metal's p."}, "notes": ["Our DFT code projects the states on free atoms' orbitals, made orthogonal by Löwdin's method, and our own script averages over energy, so counts and shares are approximate.", "A shell's centre is the mean energy of the middle 80% of its filled states, over all its element's atoms, and its marks are the means around their 10% and 90% points. Its count includes its share of the bonds, so a formally empty shell has one too.", "Energies are from the valence-band top, and states are counted down to −12 eV, or −17 for Tl 6s, Tl 6p, La 5d and Cl 3p. A shell may have gaps between its marks, so its centre is a mean and needn't be a level. Weight in a distant band can pull a mark far out, and the centre too.", "The shares of the highest filled and the lowest empty state are means over any states that are degenerate with them. Those within 0.3 eV can differ, since a flatter band nearby can outweigh that state.", "The rest of the states lies in shells that aren't named, such as most elements' outer s, or in no orbital, as between the atoms. Most metals' empty p shells aren't projected on, so their neighbours' counts and shares take in part of that weight.", "The d shell of La is wide enough to take in part of the neighbours' states, so its weight in the filled states can be too high.", "The f shell of La is empty in the free atom, so its count is mixed in from other states, and its weight in the filled states depends much on the projection.", "r²SCAN puts the empty f levels of La too low, so their share of the lowest empty states can be too high.", "These states are calculated without spin–orbit coupling, which would split Tl 6p.", "The remaining notes are on the crystal's structure and ground state.", "Without spin–orbit coupling, the gap in r²SCAN+rVV10 of a halide of Tl or Pb is typically about 10% too narrow.", "With spin–orbit coupling a gap in r²SCAN+rVV10 is usually too narrow, so it needn't be nearer the real one than the gap without."], "values": {"filled_shells": {"Tl 6s": {"electrons_per_atom": 1.9, "centre_eV": -3.02, "lower_mark_eV": -4.7, "upper_mark_eV": -0.3}, "Tl 6p": {"electrons_per_atom": 0.8, "centre_eV": null, "lower_mark_eV": null, "upper_mark_eV": -1.3}, "La 5d": {"electrons_per_atom": 1.5, "centre_eV": null, "lower_mark_eV": null, "upper_mark_eV": -1.4}, "La 4f": {"electrons_per_atom": 0.2, "centre_eV": -1.63, "lower_mark_eV": -2.9, "upper_mark_eV": -0.4}, "Cl 3p": {"electrons_per_atom": 5.4, "centre_eV": -1.85, "lower_mark_eV": -3.5, "upper_mark_eV": -0.6}}, "shares_within_0.3_eV_of_the_valence_band_top_percent": {"Cl 3p": 68, "Tl 6s": 29, "Tl 6p": 1, "La 5d": 1, "the rest": 1}, "shares_within_0.3_eV_of_the_conduction_band_bottom_percent": {"La 4f": 86, "Tl 6p": 9, "La 5d": 2, "Cl 3p": 1, "the rest": 2}, "shares_of_the_highest_filled_state_percent": {"Cl 3p": 71, "Tl 6s": 26, "La 5d": 1, "Tl 6p": 1, "the rest": 1}, "shares_of_the_lowest_empty_state_percent": {"Tl 6p": 70, "La 5d": 12, "Cl 3p": 5, "La 4f": 2, "Tl 6s": 2, "the rest": 10}}, "structure": {"cell": {"a": 9.177, "c": 9.438}, "sites": [["Tl", "2a", 0, 0, 0], ["Tl", "8g", 0.1131, 0.258, 0.6406], ["La", "2c", 0, 0.5, 0.25], ["Cl", "8g", 0.0686, 0.3313, 0.9911], ["Cl", "8g", 0.0743, 0.2019, 0.3216]], "relaxed_in": "r²SCAN+rVV10", "starting_structure": "a calculated one from the Alexandria database"}, "ground_state": {"method": "r²SCAN+rVV10", "program": "our DFT code", "energy_above_hull_meV_per_atom": 9, "magnetic_order": "none"}, "notes_on_the_results": {"notes": ["Part of Tl 6p lies far down, among the s bands, which pull its lower mark down to −14.3 eV, and can pull its centre too, which comes out at −4.70 eV, so neither is given as a value.", "Part of La 5d lies far down, among the s bands, which pull its lower mark down to −14.1 eV, and can pull its centre too, which comes out at −4.07 eV, so neither is given as a value."]}, "run_times": {"this_property": ["Our DFT code, r²SCAN+rVV10 single point with density of states (14 atoms, 4×4×4 k-mesh, 9×9×9 k-mesh for the density of states): 68 s on 16 vCPUs (Intel Xeon)."]}}